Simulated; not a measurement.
{"formula": "Co2Fe3P6TeO24", "space_group": "P1", "property": "refractive index and optical absorption", "method": {"name": "r²SCAN+U by independent particles, moved to HSE06's gap, without excitons, local fields, phonons or spin–orbit coupling", "program": "dft", "known_error": "We have no test on magnets, and in our tests on 54 other crystals with direct gaps over 1.2 eV, it missed the refractive index measured below the gap by 3% on average."}, "notes": ["In a magnet one shift for all transitions is crude, and those within an ion's own shell, which colour many such crystals, are missing. If p, d or f levels of Te form a band edge, spin–orbit coupling mixes them, which can brighten a weak or forbidden transition, though not one that parity forbids, and can shrink the spread between polarisations.", "HSE06 can hold up moments and open a false gap in a compound that is really a metal, as many with one d electron or a mixed valence are.", "The onsets share the error of HSE06's gap. In our tests on 44 magnetic insulators of 3d metals, HSE06 missed the measured gap, mostly an edge of absorption, by 0.7 eV on average, and was usually too wide.", "The remaining notes are on the crystal's structure and ground state.", "In our tests on oxides, the gap in r²SCAN with a U missed measured ones by 0.5 eV on average, and was about as often too wide as too narrow.", "r²SCAN+U can choose the wrong magnetic order, or give one to a crystal that really has none.", "With a U, an order of the d orbitals can distort a crystal far more than it really does."], "caution": "The crystal's structure or ground state is in some doubt; see the notes after the results.", "structure": {"cell": {"a": 8.452, "b": 8.47, "c": 8.471, "alpha": 61.25, "beta": 61.28, "gamma": 61.28}, "sites": [["Co", "1a", 0, 0, 0], ["Co", "1a", 0.4941, 0.496, 0.4991], ["Fe", "1a", 0.1462, 0.1459, 0.1457], ["Fe", "1a", 0.3566, 0.3551, 0.3546], ["Fe", "1a", 0.8542, 0.8534, 0.8538], ["P", "1a", 0.0533, 0.7534, 0.4428], ["P", "1a", 0.2463, 0.5487, 0.9585], ["P", "1a", 0.4442, 0.0536, 0.753], ["P", "1a", 0.5493, 0.9578, 0.2466], ["P", "1a", 0.7532, 0.4432, 0.0538], ["P", "1a", 0.9598, 0.2456, 0.5492], ["Te", "1a", 0.6471, 0.645, 0.6463], ["O", "1a", 0.0757, 0.907, 0.2465], ["O", "1a", 0.0933, 0.7452, 0.93], ["O", "1a", 0.1124, 0.3151, 0.5126], ["O", "1a", 0.1905, 0.3888, 0.9906], ["O", "1a", 0.2429, 0.5889, 0.4454], ["O", "1a", 0.2467, 0.077, 0.9053], ["O", "1a", 0.3144, 0.512, 0.112], ["O", "1a", 0.3898, 0.9906, 0.1893], ["O", "1a", 0.4165, 0.5589, 0.7565], ["O", "1a", 0.4476, 0.2419, 0.5871], ["O", "1a", 0.4601, 0.9006, 0.6876], ["O", "1a", 0.5117, 0.1111, 0.3151], ["O", "1a", 0.5585, 0.7556, 0.4165], ["O", "1a", 0.5876, 0.446, 0.2418], ["O", "1a", 0.6056, 0.988, 0.8234], ["O", "1a", 0.6882, 0.4567, 0.9014], ["O", "1a", 0.7468, 0.9296, 0.0941], ["O", "1a", 0.7564, 0.4142, 0.56], ["O", "1a", 0.822, 0.6061, 0.9862], ["O", "1a", 0.9024, 0.6864, 0.4561], ["O", "1a", 0.907, 0.2471, 0.0769], ["O", "1a", 0.9328, 0.0918, 0.7457], ["O", "1a", 0.9843, 0.8225, 0.6056], ["O", "1a", 0.9936, 0.189, 0.3893]], "relaxed_in": "r²SCAN+U (U = 2.3 eV on Co and 2.5 eV on Fe)", "starting_structure": "a calculated one from the Materials Project"}, "values": {"refractive_index_at_long_wavelengths": 1.86, "electronic_permittivity": 3.46, "refractive_index_at_589_nm": 1.97, "refractive_index_at_589_nm_by_polarisation": {"at 32° from c": 1.93, "at 58° from a": 1.99, "at 58° from c": 2.0}, "birefringence_at_long_wavelengths": 0.02, "birefringence_at_589_nm": 0.065, "abbe_number": null, "onset_of_direct_absorption_at_1_per_μm_eV": 2.32, "onset_above_band_gap_eV": 1.0, "onset_of_direct_absorption_at_10_per_μm_eV": 3.02, "direct_absorption_at_589_nm_per_μm": 0, "efficiency_of_an_ideal_solar_cell_0.5_μm_thick_by_direct_absorption_percent": 7.7}, "ground_state": {"method": "r²SCAN+U", "program": "dft", "energy_above_hull_meV_per_atom": 45, "magnetic_order": "ferrimagnetic", "kind_of_order_is_decided_in_this_method": false}, "notes_on_the_results": {"notes": ["Every transition is moved up by 0.81 eV, which makes the least direct gap 2.15 eV, as in HSE06. The band gap in HSE06 is 1.31 eV, and without a phonon or the flip of a spin nothing is absorbed between the two.", "The transition across r²SCAN+U's least direct gap, at Γ, is forbidden or nearly so: its Kane energy 2|p|²/m is under 0.01 eV. The first transition at that point whose mean Kane energy is 1 eV or more lies 2.91 eV higher.", "Some polarisation reaches 1 per μm at 2.26 eV, and at 2.55 eV all of them do, a spread of 0.30 eV. The first polarisation lies at 56° from c and the last at 34° from c, 90° apart.", "Up to 9 eV, the mean ε₂, smoothed by 0.1 eV, has 5 peaks, of which the lowest in energy and the most prominent are 1.3 at 3.1 eV, 2.0 at 4.1 eV, 2.1 at 5.3 eV and 2.2 at 6.3 eV.", "The mean index rises by 0.1342 from 656 to 486 nm, for an Abbe number of 7.3, which doesn't count, since the crystal absorbs at or near those wavelengths.", "Sunlight (AM1.5G) offers 35.6 mA/cm² above the band gap of 1.31 eV, of which a film 500 nm thick on a mirror, with no reflection at its front, absorbs 8.6 by direct transitions. With only the radiative loss of a perfect absorber with that gap, a film's efficiency would be 7.7%.", "The remaining notes are on the crystal's structure and ground state.", "The crystal's structure is within 0.1 Å of space group R3.", "The crystal's relaxation began in space group R3 with 36 atoms in the primitive cell, and didn't keep that symmetry.", "The magnetic order is undecided, since the lowest states are too close to rank with confidence."]}, "run_times": {"this_property": ["HSE06 single point with band energies (36 atoms, 3×3×3 k-mesh, bands at 7 k-points, spin-polarised): 6.8 min on 32 vCPUs (Intel Xeon).", "r²SCAN+U single point with independent-particle optics (36 atoms, 144 k-points, 36-point k-mesh for the optics, 261 bands, k·p interpolation between the k-points, spin-polarised): 6.1 min on 16 vCPUs (Intel Xeon).", "r²SCAN+U single point with independent-particle optics (36 atoms, 144 k-points, 1 k-point for the optics, 70 empty bands, spin-polarised): 12 min on 16 vCPUs (Intel Xeon).", "Together these used 8.4 vCPU-hours."]}}